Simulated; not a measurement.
{"formula": "CsCdVBr6", "space_group": "C2", "property": "effective masses", "method": {"name": "r²SCAN+U+rVV10 without spin–orbit coupling or phonons, as the bare bands' conductivity masses, averaged over each edge's carriers at 300 K", "program": "The DFT code and BoltzTraP2 26.3.1"}, "notes": ["A carrier's mass is the harmonic mean over directions.", "The distance to the next band is the least at one k-point, among the states within 0.1 eV of the edge.", "The masses are averaged over magnetic domains.", "The moments are held in their order, which a real crystal may have lost at 300 K. Another order, even of nearly the same energy, can halve or double a heavy mass.", "Values are capped at 50 mₑ. A heavier mass is only rough, and the interpolation's noise can make it far too light.", "These masses can depend strongly on the U, and with the same U two codes differed by a quarter in one of our tests. Real carriers in such a crystal may hop as small polarons, which are left out.", "The remaining notes are on the crystal's structure and ground state.", "The crystal's structure is within 0.1 Å of space group P312.", "In our tests on five chlorides and bromides, the gap in r²SCAN with a U was up to 1.5 eV too narrow.", "r²SCAN+U+rVV10 can choose the wrong magnetic order, or give one to a crystal that really has none.", "With a U, an order of the d orbitals can distort a crystal far more than it really does."], "caution": "Some of these results are doubtful; see the notes after them.", "structure": {"cell": {"a": 6.863, "b": 11.933, "c": 8.038, "beta": 90.23}, "sites": [["Cs", "2a", 0, 0, 0], ["Cd", "2b", 0, 0.3331, 0.5], ["V", "2b", 0, 0.6671, 0.5], ["Br", "4c", 0.1272, 0.5105, 0.6907], ["Br", "4c", 0.1647, 0.81, 0.6884], ["Br", "4c", 0.197, 0.1757, 0.6859]], "relaxed_in": "r²SCAN+U+rVV10 (U = 1 eV on V)", "starting_structure": "a calculated one from the Alexandria database"}, "values": {"electron_mass_mₑ": 21, "electron_masses_by_direction_mₑ": {"along b": 12, "at 12° from the normal to the bc plane": 20, "at 12° from c": "over 50"}, "electron_density_of_states_mass_mₑ": 8.6, "effective_density_of_conduction_states_at_300_K_per_cm3": 6.3e+20, "distance_to_the_next_conduction_band_of_its_spin_eV": 1.21, "hole_mass_mₑ": 23, "hole_masses_by_direction_mₑ": {"along b": 11, "at 7° from a": 30, "at 7° from the normal to the ab plane": "over 50"}, "hole_density_of_states_mass_mₑ": 13, "effective_density_of_valence_states_at_300_K_per_cm3": 1.2e+21, "distance_to_the_next_valence_band_of_its_spin_eV": 0.04}, "ground_state": {"method": "r²SCAN+U+rVV10", "program": "dft", "energy_above_hull_meV_per_atom": 63, "magnetic_order": "antiferromagnetic"}, "notes_on_the_results": {"notes": ["Electrons: 12.0 mₑ along b, 20.2 at 12° from the normal to the bc plane and 100 at 12° from c, with a harmonic mean of 21.0. Their density-of-states mass, with all bands and valleys, is 8.60 mₑ. At the edge's own wavevector, the next band of its spin lies 1.21 eV higher. Among the states within 0.1 eV of the edge, that vertical distance is no smaller.", "Holes: 10.9 mₑ along b, 30.1 at 7° from a and 120 at 7° from the normal to the ab plane, with a harmonic mean of 22.6. Their density-of-states mass, with all bands and valleys, is 12.9 mₑ. At the edge's own wavevector, the next band of its spin lies 0.12 eV lower. Among the states within 0.1 eV of the edge, that vertical distance falls to about 0.04 eV.", "HSE06 puts a band edge in another valley, so the masses may differ from these.", "The gap of these bands, 1.51 eV, is well under HSE06's, 2.75, but HSE06 can overstate the gaps of such compounds, so either may be the nearer.", "The magnetic cell is twice as large as the crystal's primitive cell. That folds the bands, so the next band can be the same one, brought from another wavevector.", "The remaining notes are on the crystal's structure and ground state.", "The crystal's relaxation began in space group P312 with 9 atoms in the primitive cell, and didn't keep that symmetry."], "on_the_method": {"known_error": "We have no test on magnets or on bands as narrow as its electrons' and holes', whose masses depend strongly on the functional and the U, and whose real carriers often hop as small polarons."}}, "run_times": {"this_property": ["r²SCAN+U+rVV10 single point with band energies, 5 runs (18 atoms, 72 k-points, spin-polarised): from 44 s (bands at 1 k-point) to 3.3 min (bands at 320 k-points) on 16 vCPUs (Intel Xeon), summing to 9.3 min.", "BoltzTraP2, band interpolation and Boltzmann transport (18 atoms, 14 bands, 201 irreducible k-points): 4 s on 4 vCPUs (Intel Xeon).", "Together these used 2.5 vCPU-hours."]}}